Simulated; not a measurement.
{"conductor": "Cu (fcc)", "boundary": "Σ59 (553)[1-10] symmetric tilt boundary", "disorientation_deg": 46.0, "series": ["The resistance of grain boundaries in Cu (fcc): symmetric tilt about [1-10]", "The resistance of the Σ59 (553)[1-10] symmetric tilt boundary in cubic conductors"], "method": "Landauer transmission at zero bias between two semi-infinite perfect crystals, from plane-wave PAW DFT in our DFT code, in r²SCAN, PBEsol and LAK (the meta-GGA of Lebeda, Aschebrock and Kümmel), all on one structure. The junction's potential comes from a slab of 101 atoms, with about 15 Å or more of each crystal, k-points that span 38 Å or more, a Gaussian smearing of 0.1 eV and no search for lower electronic states. The program then solved that slab again with Fermi–Dirac occupations at 300 K, on k-points that it chose for an error of 1% in the resistance (528 inequivalent ones in r²SCAN, where the table of runs counts the first run's). Each crystal's potential comes from a bulk run of its own. The plane waves fade out smoothly around 450 eV in r²SCAN, 360 eV in PBEsol and 570 eV in LAK. The conductance per area, G, is averaged over the electrons' energies at 300 K, with the atoms at rest, and is summed over 811 inequivalent k-points in r²SCAN, which the program refined. With G₁ and G₂ the perfect crystals' ballistic conductances, the specific resistance is 1/G − (1/G₁ + 1/G₂)/2, a formula that takes the arriving electrons' directions to be randomised. 1 fΩ m² is 10⁻¹⁵ Ω m².", "structure_found_by": "The clean boundary is flat, ordered and at 0 K. 1,036 trials on interatomic potentials, ranked by the learned potential PET-MAD, proposed its forms. r²SCAN relaxed the best in a periodic bicrystal, whose boundaries are about 12 Å apart, and this is the lowest that ended soundly, or the simplest that ties with it. It was then set between two perfect crystals at r²SCAN's lattice, which were held at the offset of that bicrystal's grains, and r²SCAN relaxed the 17 Å between them again, in a slab with about 7 Å or more of each.", "tests": "On 15 ordered grain boundaries in 11 conductors, 25 Å of each crystal in the slab changed the resistance by at most 0.5%. Relaxing a region about 10 Å thicker around each of those boundaries changed its resistance by at most 2%. As a second code, SIESTA with TBtrans repeated 200 of our smaller ordered boundaries in PBEsol, on the same structures and by the same formula. Of those, 95 had a guest, and 183 were drawn at random. It gave no result on 2 more. Our DFT code's whole resistance differed from SIESTA's by a median 1.3%, and by at most 20%.", "lab_check": "This method missed its lab check. As a share of what measured polycrystals show for each boundary crossed, which is itself uncertain by up to twofold, the median resistance of clean coincidence boundaries was about 90% in Al, 20% in Cu and 20% in Ni. Against less certain measurements it was about 50% in Au and 80% in Mo. Aluminium's coherent twin resisted 9 times as much as in its one measurement, in each of two programs. Earlier studies by this method missed too, as real boundaries in bulk metals resisted more than the calculated ones.", "results": {"r²SCAN": {"specific_resistance_fOhm_m2": 0.211, "conductance_per_fOhm_m2": 0.9127, "perfect_crystal's_ballistic_conductance_per_fOhm_m2": 1.13, "percent_of_channels_reflected": 19.3, "program's_estimate_of_the_k_sum's_error_in_the_conductance_percent": 0.3}, "PBEsol": {"specific_resistance_fOhm_m2": 0.21, "conductance_per_fOhm_m2": 0.9139, "perfect_crystal's_ballistic_conductance_per_fOhm_m2": 1.13, "percent_of_channels_reflected": 19.2, "program's_estimate_of_the_k_sum's_error_in_the_conductance_percent": 0.3}, "LAK": {"specific_resistance_fOhm_m2": 0.215, "conductance_per_fOhm_m2": 0.908, "perfect_crystal's_ballistic_conductance_per_fOhm_m2": 1.13, "percent_of_channels_reflected": 19.6, "program's_estimate_of_the_k_sum's_error_in_the_conductance_percent": 0.4}}, "range_across_methods_as_percent_of_their_mean": 2.6, "resistivity_that_one_such_boundary_across_a_line_every_10_nm_would_add_uOhm_cm": {"r²SCAN": 2.11, "PBEsol": 2.1, "LAK": 2.15}, "the_boundary": {"about": "In r²SCAN, for the clean boundary in the periodic bicrystal. A bond joins atoms within 3.05 Å. An atom is disturbed if its neighbours lie, as a root mean square, over a tenth of the shortest bond from their places in either grain.", "lattice_constants_A": [3.576, 3.576, 3.576], "energy_J_m2": 0.872, "excess_volume_A3_per_A2": 0.25, "repeat's_area_A2": 24.6, "the_boundary's_plane_is": "no mirror or glide plane", "disturbed_atoms_per_nm2": 40.7, "net_bonds_missing_per_nm2": 20.4, "shortest_distances_A": {"bicrystal": {"Cu–Cu": 2.35}, "bulk": {"Cu–Cu": 2.53}}}, "its_electrons": {"method": "r²SCAN", "percent_reflected_at_0.15_eV_below_the_Fermi_level_at_it_and_0.15_eV_above": [19, 19, 20], "least_and_most_Bader_charge_e": {"between_the_crystals": {"Cu": [-0.05, 0.04]}, "in_the_lower_crystal": {"Cu": 0.0}}}, "structure": {"repeat_in_the_plane_A": [[2.5284, 0.0, 0.0], [1.2642, 9.7104, 0.0]], "lower_crystal": {"fills_the_heights_below_A": 3.31, "vectors_A": [[-2.5284, 0.0, 0.0], [1.2642, -9.7104, 0.0], [-1.2642, 2.1396, 0.4655]], "atoms_A": [["Cu", 1.264, 2.93, 5.87]]}, "atoms_between_A": [["Cu", 1.264, 1.948, 3.538], ["Cu", 2.528, 4.084, 4.01], ["Cu", 1.264, 6.212, 4.48], ["Cu", 2.528, 8.362, 4.929], ["Cu", 2.528, 0.802, 5.392], ["Cu", 1.264, 2.942, 5.871], ["Cu", 2.528, 5.052, 6.365], ["Cu", 1.264, 7.199, 6.78], ["Cu", 2.528, 9.359, 7.235], ["Cu", 2.528, 1.814, 7.713], ["Cu", 1.264, 3.904, 8.265], ["Cu", 2.528, 6.059, 8.674], ["Cu", 1.264, 8.164, 9.057], ["Cu", 1.264, 0.694, 9.511], ["Cu", 2.528, 2.759, 10.192], ["Cu", 1.264, 4.989, 10.543], ["Cu", 2.528, 7.043, 11.127], ["Cu", 1.264, 9.182, 11.181], ["Cu", 1.264, 3.388, 12.279], ["Cu", 2.528, 1.297, 12.675], ["Cu", 2.528, 8.767, 13.192], ["Cu", 1.264, 6.575, 13.344], ["Cu", 2.528, 4.536, 14.05], ["Cu", 1.264, 2.388, 14.556], ["Cu", 2.528, 0.231, 14.996], ["Cu", 2.528, 7.737, 15.388], ["Cu", 1.264, 5.649, 15.873], ["Cu", 2.528, 3.52, 16.394], ["Cu", 1.264, 1.371, 16.851], ["Cu", 1.264, 8.916, 17.271], ["Cu", 2.528, 6.786, 17.744], ["Cu", 1.264, 4.662, 18.231], ["Cu", 2.528, 2.515, 18.708], ["Cu", 1.264, 0.362, 19.148], ["Cu", 1.264, 7.937, 19.609], ["Cu", 2.528, 5.803, 20.088], ["Cu", 1.264, 3.663, 20.555]], "upper_crystal": {"fills_the_heights_above_A": 20.782, "vectors_A": [[2.5284, 0.0, 0.0], [-1.2642, 9.7104, 0.0], [1.2642, -2.1396, 0.4655]], "atoms_A": [["Cu", 2.528, 6.781, 17.756]]}}, "run_times": ["r²SCAN relaxation between two leads, in our DFT code (67 atoms): 12 s on one H200.", "r²SCAN transmission in our DFT code (101 atoms): 301 s on one H200.", "PBEsol transmission in our DFT code (101 atoms): 216 s on one H200.", "LAK transmission in our DFT code (101 atoms): 992 s on one H200."]}